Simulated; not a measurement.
{"formula": "Mn4Sb3", "space_group": "C2/m", "property": "electric field gradients and quadrupole couplings", "method": {"name": "r²SCAN", "program": "dft", "known_error": "In our tests on 74 crystals, none a known magnet or with a U, 83 quadrupole couplings lay typically 10% from the measured ones, but small ones can be far off, and in four salts with nearly degenerate d orbitals Fe's Mössbauer splittings were mostly 1.6 to 3 times too large."}, "notes": ["The gradients are for atoms at rest. Vzz is the tensor's principal value of largest size. A coupling is the size of eQVzz/h, for the isotope's tabulated quadrupole moment Q (Stone, IAEA, INDC(NDS)-0833, 2021). A site's number counts its element's sites in the structure's order.", "Spin–orbit coupling is left out, which can move the gradients at and beside Sb. In our tests it moved some heavy elements' by next to nothing, and Bi's in Bi₂Se₃ by over half.", "The remaining notes are on the crystal's structure and ground state.", "r²SCAN can give a metal moments that are too large, or that the real one lacks, and can choose the wrong order.", "r²SCAN's large moments on Mn made several metals' volumes over 5% too large in our tests."], "caution": "Some of these results are doubtful; see the notes after them.", "structure": {"cell": {"a": 14.023, "b": 4.031, "c": 10.669, "beta": 105.49}, "sites": [["Mn", "2a", 0, 0, 0], ["Mn", "2c", 0, 0, 0.5], ["Mn", "4i", 0.2168, 0, 0.1507], ["Mn", "4i", 0.3574, 0, 0.5401], ["Mn", "4i", 0.4279, 0, 0.297], ["Sb", "4i", 0.0607, 0, 0.276], ["Sb", "4i", 0.2021, 0, 0.6559], ["Sb", "4i", 0.3698, 0, 0.0277]], "relaxed_in": "r²SCAN", "starting_structure": "a guess, made by putting other elements into another crystal's structure, and relaxing or resizing it with learned potentials"}, "values": {"sites": {"Mn1": {"Vzz_1e21_V_per_m2": 2.67, "asymmetry": 0.75, "isotope": "55Mn", "quadrupole_coupling_size_MHz": 21.3, "highest_NQR_line_MHz": 5.88}, "Mn2": {"Vzz_1e21_V_per_m2": 1.41, "asymmetry": 0.89, "isotope": "55Mn", "quadrupole_coupling_size_MHz": 11.2, "highest_NQR_line_MHz": 3.03}, "Mn3": {"Vzz_1e21_V_per_m2": -1.94, "asymmetry": 0.9, "isotope": "55Mn", "quadrupole_coupling_size_MHz": 15.5, "highest_NQR_line_MHz": 4.16}, "Mn4": {"Vzz_1e21_V_per_m2": -2.23, "asymmetry": 0.23, "isotope": "55Mn", "quadrupole_coupling_size_MHz": 17.8, "highest_NQR_line_MHz": 5.29}, "Mn5": {"Vzz_1e21_V_per_m2": -2.08, "asymmetry": 0.6, "isotope": "55Mn", "quadrupole_coupling_size_MHz": 16.6, "highest_NQR_line_MHz": 4.69}, "Sb1": {"Vzz_1e21_V_per_m2": -8.71, "asymmetry": 0.04, "isotope": "121Sb", "quadrupole_coupling_size_MHz": 114, "highest_NQR_line_MHz": 34.3}, "Sb2": {"Vzz_1e21_V_per_m2": 8.75, "asymmetry": 0.58, "isotope": "121Sb", "quadrupole_coupling_size_MHz": 115, "highest_NQR_line_MHz": 32.5}, "Sb3": {"Vzz_1e21_V_per_m2": 8.84, "asymmetry": 0.08, "isotope": "121Sb", "quadrupole_coupling_size_MHz": 116, "highest_NQR_line_MHz": 34.8}}}, "ground_state": {"method": "r²SCAN", "program": "dft", "energy_above_hull_meV_per_atom": 36, "magnetic_order": "ferrimagnetic"}, "notes_on_the_results": {"notes": ["By Löwdin's projections, Sb1's p orbital along the axis of Vzz holds 1.38 electrons, and the two across it 1.28 each on average; Sb2's p orbital along the axis of Vzz holds 1.34 electrons, and the two across it 1.41 each on average; Sb3's p orbital along the axis of Vzz holds 1.28 electrons, and the two across it 1.37 each on average. These counts move charge from anions to cations, so they compare only between sites with like neighbours, and to about 0.03 electron. In our tests an imbalance of under 0.2 electron followed the gradient poorly.", "At Mn1, Mn2, Mn3, Mn4 and Mn5, a coarser mesh of k-points may change the gradient by up to a quarter, or by 0.04 × 10²¹ V/m² where it is small.", "The gradients are those of the magnetic state, whose order, uneven filling of the orbitals or slight distortion can give a site a gradient or an asymmetry that the structure's symmetry forbids. Where it makes a site's atoms differ, the largest is given. Vzz runs from −8.71 to +5.50 at Sb1, from +7.03 to +8.75 at Sb2, from −7.95 to +8.84 at Sb3, from −1.94 to −1.79 at Mn3, from −2.23 to −1.33 at Mn4 and from −2.08 to −0.96 at Mn5. An NQR line leaves out the hyperfine field of that order, which would split it.", "Where the asymmetry is near 1, Vzz's sign and axis say little.", "The remaining notes are on the crystal's structure and ground state.", "In its magnetic order, a distortion shifts atoms by up to 0.06 Å, which is averaged out in the structure that is given."]}, "run_times": {"this_property": ["r²SCAN single point with electric field gradients, 2 runs (14 atoms, spin-polarised): 5.3 min (400 k-points) and 9.2 min (750 k-points) on 16 vCPUs (Intel Xeon).", "r²SCAN single point (14 atoms, 400 k-points, spin-polarised): 4.8 min on 16 vCPUs (Intel Xeon).", "Together these used 5.1 vCPU-hours."]}}